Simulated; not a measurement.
{"formula": "Sr6As2PTe", "space_group": "P2_1/c", "property": "band gap", "method": {"name": "HSE06, without phonons or spin–orbit coupling", "program": "dft", "known_error": "In our tests HSE06 left no gap in two magnets that are measured to have one of about 1 eV or more."}, "notes": ["The calculation keeps the crystal's symmetry, so it could miss a gap that needs orbitals or charges to order, or atoms to pair."], "caution": "The crystal's structure or ground state is in some doubt; see the notes after the results.", "values": {"band_gap_eV": 0.0}, "structure": {"cell": {"a": 7.586, "b": 8.329, "c": 13.583, "beta": 123.82}, "sites": [["Sr", "4e", 0.0821, 0.1978, 0.4158], ["Sr", "4e", 0.2224, 0.6753, 0.4148], ["Sr", "4e", 0.4018, 0.0757, 0.2365], ["As", "4e", 0.203, 0.0947, 0.7473], ["P", "2a", 0, 0, 0], ["Te", "2d", 0.5, 0, 0.5]], "relaxed_in": "r²SCAN+rVV10", "starting_structure": "a calculated one from the Alexandria database"}, "ground_state": {"method": "r²SCAN+rVV10", "program": "dft", "energy_above_hull_meV_per_atom": 132, "band_gap_eV": 0.0, "band_gap_with_spin_orbit_eV": 0.0, "magnetic_order": "ferromagnetic", "kind_of_order_is_decided_in_this_method": false}, "notes_on_the_results": {"notes": ["The valence and conduction bands overlap, by at least 0.57 eV.", "Neither spin has a gap at the Fermi level in HSE06.", "The remaining notes are on the crystal's structure and ground state.", "The magnetic order is undecided, since a rougher run with opposed spins, which are slight within the atomic spheres, ended near or below parallel spins and wasn't followed up. DFT often gives a metal weak moments that the real one lacks, so this one's may not be real."]}, "run_times": {"this_property": ["HSE06 single point with band energies (20 atoms, 18 k-points, bands at 8 k-points, spin-polarised): 97 s on 32 vCPUs (Intel Xeon)."]}}